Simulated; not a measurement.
{"formula": "Be2SiO4", "space_group": "R-3", "property": "the elastic constants, and the bulk, shear and Young's moduli", "method": {"name": "small strains, starting from the crystal as relaxed in LAK", "program": "VASP 6.6.1", "run_in": "LAK", "as_run": ["VASP strained the relaxed crystal, in LAK."], "in_general": "The cell is strained slightly along each independent direction, its atoms are relaxed, and the elastic constants are read from the stresses, in the ground state's own method and magnetic order. The moduli are Hill's means for a dense polycrystal at 0 K. They say how a perfect crystal gives at first, and nothing of when it yields or breaks. Our DFT code, VASP or ABINIT gives the forces and stresses, and our own scripts fit the constants to them. Outside our DFT code they also relax the atoms, and they correct VASP's stress for its cutoff."}, "notes": ["VASP strained the relaxed crystal, in LAK."], "structure": {"cell": {"a": 12.491, "c": 8.276}, "sites": [["Be", "18f", 0.0153, 0.2098, 0.4156], ["Be", "18f", 0.0169, 0.2112, 0.0844], ["Si", "18f", 0.0153, 0.2109, 0.7499], ["O", "18f", -0.0004, 0.6665, 0.5835], ["O", "18f", 0.0861, 0.2086, 0.5854], ["O", "18f", 0.088, 0.2097, 0.2497], ["O", "18f", 0.0867, 0.2093, 0.9146]], "relaxed_in": "LAK", "starting_structure": "a measured one from the Crystallography Open Database"}, "values": {"bulk_modulus_in_GPa": 190, "shear_modulus_in_GPa": 107, "Young's_modulus_in_GPa": 270}, "notes_on_the_results": {"notes": ["Elastic constants in GPa (atoms relaxed under strains of about 1%, x along a and y in the plane of a and b): C₁₁ = 337, C₁₂ = 139, C₁₃ = 88.9, C₃₃ = 405, C₄₄ = 95.0, C₁₄ = 0.4, C₁₅ = −0.1.", "A polycrystal, by Hill's mean: bulk modulus 190 GPa, shear modulus 107 GPa, Young's modulus 270 GPa, Poisson's ratio 0.26."]}, "run_times": {"this_calculation": ["The learned potential PET-OMat, finite-difference Hessian to precondition DFT's relaxation, 5 runs (42 atoms): 20 to 29 s each on 4 vCPUs (AMD EPYC), summing to 2.2 min.", "VASP, LAK relaxation in a fixed cell for the elastic constants, 4 runs (42 atoms, 4×4×4 k-mesh, 4 steps): 8.9 to 14 min each on 32 vCPUs, summing to 43 min.", "VASP, LAK relaxation in a fixed cell for the elastic constants (42 atoms, 4×4×4 k-mesh, 2 steps): 6.5 min on 16 vCPUs (AMD EPYC).", "Together these used 25 vCPU-hours."]}}